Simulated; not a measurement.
{"formula": "Tl2CeP2S7", "space_group": "P2_1/c", "property": "surface energy and band edges", "of": {"face": "(1 0 0)", "termination": "P, with S at 0.13 Å and S at 0.35 Å beneath it as cut"}, "method": {"name": "r²SCAN+rVV10 on a slab", "program": "dft"}, "notes": ["The cut breaks 11.6 Tl–S (3.22 to 3.57 Å), 5.8 P–S (2.03 Å) and 1.5 P–P (2.20 Å) bonds per nm², besides 2.9 Tl–S (3.66 Å) contacts, for the two new faces together.", "The slab is bare and stoichiometric. A learned potential (PET-OMat) chose its cut and starting positions, from which r²SCAN+rVV10 relaxed it.", "The values leave out spin–orbit coupling.", "The remaining notes are on the crystal's structure and ground state.", "r²SCAN leaves the 4f electron of trivalent Ce at the Fermi level, which can make an insulator a metal. A partly filled 4f shell has several states in r²SCAN, and a calculation can end in one that is up to 0.1 eV per atom above the lowest.", "r²SCAN+rVV10 can choose the wrong magnetic order, or give one to a crystal that really has none."], "caution": "Some of these results are doubtful; see the notes after them.", "structure": {"cell": {"a": 9.219, "b": 6.714, "c": 20.46, "beta": 107.95}, "sites": [["Tl", "4e", 0.1782, 0.0152, 0.3145], ["Tl", "4e", 0.2465, 0.5153, 0.4907], ["Ce", "4e", 0.3373, 0.0277, 0.6514], ["P", "4e", 0.034, 0.0074, 0.453], ["P", "4e", 0.4312, 0.5121, 0.334], ["S", "4e", 0.0494, 0.2445, 0.6005], ["S", "4e", 0.0734, 0.7484, 0.0997], ["S", "4e", 0.2178, 0.0003, 0.7661], ["S", "4e", 0.2622, 0.0229, 0.4885], ["S", "4e", 0.4111, 0.0577, 0.2175], ["S", "4e", 0.4486, 0.7458, 0.3994], ["S", "4e", 0.4758, 0.2376, 0.8935]], "relaxed_in": "r²SCAN+rVV10", "starting_structure": "a measured one from the Crystallography Open Database", "slab": {"atoms": 96, "thickness_A": 17.5, "surface_cell": {"a": 6.71, "b": 20.46, "gamma": 90.0}}}, "values": {"surface_energy_J_per_m2": null, "ionisation_energy_eV": null, "electron_affinity_eV": null}, "ground_state": {"method": "r²SCAN+rVV10", "program": "dft", "energy_above_hull_meV_per_atom": 0, "magnetic_order": "ferromagnetic", "kind_of_order_is_decided_in_this_method": false}, "notes_on_the_results": {"notes": ["Those differ slightly, which adds to the error of any difference between the runs, and can by itself fail a check.", "The slab, or the cell that it's set against, may not have kept the crystal's state of spins and orbitals, since the slab has under a quarter of that cell's gap. So its figures are unreliable, and none is given as a value.", "The remaining notes are on the crystal's structure and ground state.", "Learned potentials relaxed some other structures of this formula and put them higher, and DFT didn't calculate them, so one may still be lower.", "The magnetic order is undecided, since the runs disagree on how the lowest states rank.", "Beside the open 4f shell of trivalent Ce, the gap in r²SCAN+rVV10 usually opens at the 4f levels, and one of this size was typically a third of HSE06's in our tests."], "on_the_method": {"known_error": "None applies, since it gives no value."}}, "run_times": {"this_property": ["The learned potential PET-OMat, first guess at the structure, which DFT may not use (48 atoms): 12 s on 4 vCPUs (Intel Xeon).", "The learned potential PET-OMat, screening and relaxations of candidate slabs, 4 runs: from 2.5 min (at most 96 atoms, 1 face) to 7.3 min (at most 96 atoms, 11 faces) on 16 vCPUs, summing to 19 min.", "r²SCAN+rVV10 relaxation in a fixed cell, with its SCF unconverged, 2 runs (96 atoms, spin-polarised, cell with vacuum): 67 min (12 k-points) and 79 min (4 k-points) on 16 vCPUs.", "r²SCAN+rVV10 relaxation in a fixed cell, with its SCF unconverged, 2 runs (spin-polarised, cell with vacuum): 32 min (96 atoms, 8 k-points) and 1.9 h (144 atoms, 4 k-points, 2 steps) on 32 vCPUs (Intel Xeon).", "r²SCAN+rVV10 relaxation in a fixed cell, 4 runs (spin-polarised, cell with vacuum): from 1.8 h (96 atoms, 12 k-points, 3 steps) to 5.1 h (144 atoms, 4 k-points, 3 steps) on 32 vCPUs, summing to 13 h.", "r²SCAN+rVV10 relaxation in a fixed cell (48 atoms, 12 k-points, spin-polarised, cell with vacuum, 14 steps): 71 min on 16 vCPUs (AMD EPYC).", "r²SCAN+rVV10 single point, with its SCF unconverged, 5 runs (spin-polarised, cell with vacuum): from 34 min (96 atoms, 10 k-points) to 4.2 h (144 atoms, 10 k-points) on 32 vCPUs (Intel Xeon), summing to 9.1 h.", "r²SCAN+rVV10 single point, with its SCF unconverged, 4 runs (48 atoms, spin-polarised): from 7.7 min (40 k-points) to 26 min (20 k-points, cell with vacuum) on 16 vCPUs, summing to 66 min.", "r²SCAN+rVV10 single point, 7 runs (spin-polarised): from 12 min (48 atoms, 40 k-points) to 2.8 h (96 atoms, 20 k-points, cell with vacuum) on 32 vCPUs, summing to 7.5 h.", "r²SCAN+rVV10 single point (48 atoms, 6 k-points, spin-polarised, cell with vacuum): 23 min on 16 vCPUs (Intel Xeon).", "r²SCAN+rVV10 single point, out of memory, 2 runs (spin-polarised, cell with vacuum): 3 s (96 atoms, 20 k-points) and 4 s (144 atoms, 10 k-points) on 32 vCPUs (Intel Xeon).", "r²SCAN+rVV10 relaxation in a fixed cell, 2 runs (12 k-points, spin-polarised, cell with vacuum): 4.6 min (96 atoms, 5 steps) and 6.3 min (48 atoms, 16 steps) on 16 vCPUs (AMD EPYC).", "r²SCAN+rVV10 single point, 3 runs (spin-polarised, cell with vacuum): from 51 s (48 atoms, 6 k-points) to 4.9 min (96 atoms, 20 k-points) on 16 vCPUs (AMD EPYC), summing to 8.8 min.", "r²SCAN+rVV10 single point with band energies (96 atoms, 20 k-points, bands at 17 k-points, spin-polarised, cell with vacuum): 7.0 min on 16 vCPUs (AMD EPYC).", "HSE06 single point with band energies (48 atoms, 4 k-points, bands at 1 k-point, spin-polarised): 1.8 h on 32 vCPUs (Intel Xeon).", "r²SCAN+rVV10 single point with band energies, 2 runs (48 atoms, bands at 1 k-point, spin-polarised): 7.7 min (18 k-points) and 12 min (9 k-points) on 16 vCPUs.", "r²SCAN+rVV10 single point with band energies (96 atoms, 20 k-points, bands at 14 k-points, spin-polarised, cell with vacuum): 2.4 h on 32 vCPUs (Intel Xeon).", "HSE06 single point, with its SCF unconverged, 4 runs (48 atoms, 6 k-points, spin-polarised, cell with vacuum): 13 to 35 min each on 16 vCPUs (Intel Xeon), summing to 78 min.", "r²SCAN+rVV10 single point with band energies, with its SCF unconverged (96 atoms, 20 k-points, bands at 14 k-points, spin-polarised, cell with vacuum): 2.2 h on 32 vCPUs (Intel Xeon).", "r²SCAN+rVV10 single point with band energies, out of memory (96 atoms, 20 k-points, bands at 14 k-points, spin-polarised, cell with vacuum): 7 s on 32 vCPUs (Intel Xeon).", "Together these used 1350 vCPU-hours.", "These runs were for 4 cuts of its faces together."]}}